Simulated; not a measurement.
{"material": "amorphous SiO₂/largely crystalline HfO₂ with an oxide layer of 75% Eu and 25% Rb", "family": "dipole layers between amorphous silica and largely crystalline hafnia", "design": {"dopant": "Rb", "codopant": "Eu", "share": 75}, "added_cations_1e14_per_cm2": {"Eu": 5.44, "Rb": 1.81}, "method": "Learned potentials made this structure. NEP89 quenched the two films, and PET-MAD relaxed them, and then, with every mass set to 25 u, melted the middle of the stack at 5000 K, held it at 3200 K for 4.5 ps, cooled it to 1400 K in 9 ps and then to 100 K, and relaxed it. r²SCAN in VASP at 420 eV (PAW, Γ point, dipole correction) then relaxed it for up to 12 steps, towards 0.12 eV/Å. Atoms tagged 0 stayed where the potentials put them, and those tagged 2 moved as one body. A threshold shift is the vacuum step of a blank, which is the same stack with a layer of HfO₂, less this stack's. The learned potential is poor for open 4f shells, so it melted Y in place of Eu, and only the DFT relaxation tells the two apart. There Eu is trivalent, with its 4f electrons held in the core, so their levels are left out of the gap. Our DFT code has no PAW file of Eu, Gd or Yb with 4f in the core, so VASP calculated these cells. The undoped ones are our DFT code's.", "check_against_measurements": "This method missed its check: for six elements, differences between mean shifts were 0.32 V off, where 0.25 was allowed and predicting no change gives 0.44. That supports a large change's direction, and not its size. The other quantities are unchecked. No measured shift was compared for Eu. No measured shift was compared for Rb.", "limits": "There is no silicon channel, gate metal or fixed charge, and the layer was put at the interface by hand. The potentials have no explicit long-range electrostatics. PET-MAD's energies favour large dipoles more than r²SCAN's do, so it probably exaggerates differences between layers. The slab's free faces can set its gap. The melt's height is fixed by an assumed volume for each oxide, which the added thickness mostly repeats.", "note": "This is one small glass. Its step scatters from glass to glass by 0.6 to 1.2 V, depending on the layer, so only the mean of many is a prediction. A state's shares are of its weight inside VASP's PAW spheres, and another division would give other shares.", "zero_of_the_shifts": "The blank only adds HfO₂ to HfO₂, which should shift nothing, yet its vacuum step lies 0.26 ± 0.05 V from that of the stack with no layer, for an unknown cause. So the zero of these shifts is unsure by about that much, and those from the blank were mostly more negative than the measured ones.", "threshold_shift_of_all_cells_V": {"mean": -0.809, "standard_error": 0.083, "cells": 127, "mean_from_the_stack_with_no_layer": -0.547}, "r2SCAN": {"vacuum_step_hafnia_less_silica_eV": -2.659, "slab_gap_eV": 3.727, "highest_filled_state_shares": {"Si": 0.01, "O": 0.93, "Hf": 0.0, "Eu": 0.05, "Rb": 0.0}, "lowest_empty_state_shares": {"Si": 0.0, "O": 0.15, "Hf": 0.85, "Eu": 0.0, "Rb": 0.0}, "threshold_shift_V": 0.965, "largest_force_left_eV_per_angstrom": 0.118, "dopants": {"Eu": {"effective_coordination_number": 4.77, "oxygen_bond_angstrom": 2.28, "share_of_its_oxygens_on_Si": 0.63, "share_of_its_oxygens_on_Hf": 0.37}, "Rb": {"effective_coordination_number": 5.79, "oxygen_bond_angstrom": 2.9, "share_of_its_oxygens_on_Si": 0.75, "share_of_its_oxygens_on_Hf": 0.5}}, "Si_O_Si_bridges": 39, "oxygens_on_one_Si": 18, "O_O_bonds": 0}, "structure_from_the_learned_potentials": {"cell_angstrom": [10.5, 10.5, 29.0], "elements": "Si O O O O O Si O O O O O Si Si O Si O O O Si O O O Si O Si Si Si O O Si Si O Si Si Si O O O Si Si O Si O O Si O O O O O Si O Si O O O O Si O Si O Si O O O O O O O O O O O O O O O Hf Hf O O O O O Hf Hf Hf Hf O O O O O O O Hf O Hf Hf O Hf O Hf Hf O O O O O Hf O O O O O O Hf O O O Hf O O Hf Hf O Hf O O Hf O Hf Hf O Hf O O O O O O Hf Hf O Eu O O O Rb O O Eu Eu Eu O O O Eu Rb O Eu", "tags": "110111110011111110000100100001110110001000001000001010101010001011100111111222121221212111212211212222212221112112122112121111122212212211122211111111111111111111", "positions_angstrom": [[8.921, 2.088, 11.286], [6.161, 0.11, 13.716], [5.498, 1.942, 7.581], [2.49, 5.757, 10.351], [7.465, 1.306, 11.436], [3.343, 8.212, 9.45], [2.498, 6.859, 9.175], [0.275, 0.4, 15.149], [8.62, 5.064, 6.481], [3.021, 6.167, 7.787], [2.468, 0.654, 11.702], [8.669, 3.657, 10.995], [4.814, 8.394, 10.121], [6.379, 1.453, 12.696], [4.42, 4.964, 12.097], [6.84, 5.701, 17.737], [6.922, 5.416, 11.569], [2.45, 4.68, 5.578], [6.457, 4.384, 7.81], [3.416, 8.642, 6.042], [3.221, 0.674, 7.221], [8.183, 5.681, 9.134], [1.993, 8.897, 6.838], [6.089, 3.212, 6.759], [7.072, 2.529, 13.677], [8.752, 9.887, 7.103], [2.376, 6.126, 6.273], [6.188, 8.374, 7.593], [5.011, 3.895, 5.755], [3.903, 1.563, 9.677], [2.865, 4.813, 11.632], [3.498, 1.774, 11.239], [9.232, 0.253, 5.804], [8.321, 5.244, 10.727], [4.48, 7.192, 16.552], [0.744, 7.982, 7.365], [3.233, 3.182, 7.574], [9.786, 8.64, 7.276], [1.004, 7.459, 8.886], [7.53, 5.58, 7.597], [8.826, 3.444, 6.382], [0.48, 1.343, 7.421], [0.002, 1.269, 5.862], [3.533, 9.895, 5.012], [1.938, 5.278, 12.854], [3.462, 3.5, 5.974], [7.404, 2.807, 5.911], [4.726, 8.61, 6.975], [8.807, 0.345, 8.423], [3.287, 2.171, 5.068], [8.162, 5.493, 16.91], [3.953, 1.818, 8.123], [2.686, 10.359, 14.301], [2.821, 0.724, 5.615], [2.737, 3.224, 11.34], [9.991, 2.781, 5.455], [4.877, 1.814, 12.147], [9.069, 2.975, 7.924], [5.505, 6.148, 11.828], [6.768, 6.92, 7.175], [9.789, 1.638, 8.482], [0.836, 6.633, 6.435], [1.863, 0.172, 15.675], [7.237, 9.408, 6.929], [4.254, 7.794, 18.098], [9.998, 1.706, 10.083], [9.398, 6.1, 11.546], [3.229, 7.18, 5.361], [1.272, 0.677, 5.101], [3.214, 6.197, 16.417], [9.751, 1.584, 12.613], [6.035, 8.788, 9.127], [1.279, 0.231, 18.442], [9.269, 3.357, 18.084], [9.01, 1.976, 20.332], [10.142, 5.469, 23.939], [2.085, 5.475, 23.978], [7.653, 3.727, 22.17], [2.54, 1.841, 18.436], [0.937, 0.219, 23.559], [1.128, 5.26, 19.816], [10.179, 3.719, 21.982], [2.086, 8.968, 23.978], [4.742, 9.382, 11.343], [4.886, 5.481, 23.92], [10.426, 0.272, 19.916], [3.517, 8.974, 22.444], [10.193, 3.79, 19.873], [2.527, 5.426, 18.244], [3.836, 0.219, 18.352], [4.888, 1.98, 23.922], [3.66, 3.615, 18.291], [10.179, 7.221, 21.982], [4.928, 7.226, 21.961], [1.809, 9.252, 16.527], [6.528, 10.473, 18.188], [8.77, 5.477, 22.466], [3.786, 8.965, 20.3], [8.769, 1.977, 22.466], [0.937, 7.222, 23.561], [7.655, 7.229, 22.171], [6.178, 0.229, 23.554], [4.887, 8.978, 23.918], [2.427, 9.071, 18.599], [0.938, 3.72, 23.561], [2.399, 0.221, 22.16], [4.927, 3.724, 21.965], [3.794, 1.935, 20.281], [6.851, 6.992, 18.76], [4.099, 5.567, 20.073], [6.179, 3.728, 23.553], [6.413, 4.408, 18.606], [6.373, 9.026, 20.152], [7.327, 5.478, 23.983], [2.405, 1.515, 16.412], [2.401, 3.724, 22.163], [10.142, 8.977, 23.938], [7.948, 8.885, 18.622], [6.289, 2.016, 19.68], [2.089, 1.97, 23.978], [8.018, 9.0, 16.436], [6.179, 7.228, 23.55], [7.57, 1.63, 16.406], [10.343, 6.44, 15.404], [5.161, 7.452, 19.915], [9.978, 4.802, 16.497], [9.763, 3.795, 14.9], [3.518, 1.973, 22.446], [7.33, 1.98, 23.988], [7.651, 0.23, 22.172], [4.994, 3.628, 19.812], [7.327, 8.98, 23.984], [3.517, 5.476, 22.446], [5.226, 0.23, 19.811], [2.398, 7.224, 22.159], [8.769, 8.979, 22.464], [9.055, 8.962, 20.354], [1.054, 2.242, 19.783], [1.247, 4.291, 17.306], [4.926, 0.227, 21.965], [10.147, 1.97, 23.934], [10.177, 0.217, 21.979], [0.026, 7.163, 19.845], [7.899, 1.84, 18.372], [1.065, 8.979, 20.148], [0.188, 6.422, 13.175], [5.442, 7.161, 13.073], [0.193, 8.542, 13.592], [5.726, 6.121, 16.616], [3.266, 3.752, 14.852], [9.076, 0.197, 18.424], [5.154, 6.839, 10.432], [4.498, 9.139, 13.386], [6.374, 10.24, 16.012], [10.174, 8.524, 15.932], [4.843, 8.476, 15.632], [1.639, 7.227, 18.446], [9.59, 7.714, 18.148], [8.932, 1.921, 14.678], [7.169, 5.26, 14.31], [9.131, 5.525, 20.336], [0.861, 0.006, 12.903]]}, "structure_after_r2SCAN": {"cell_angstrom": [10.5, 10.5, 29.0], "elements": "Si O O O O O Si O O O O O Si Si O Si O O O Si O O O Si O Si Si Si O O Si Si O Si Si Si O O O Si Si O Si O O Si O O O O O Si O Si O O O O Si O Si O Si O O O O O O O O O O O O O O O Hf Hf O O O O O Hf Hf Hf Hf O O O O O O O Hf O Hf Hf O Hf O Hf Hf O O O O O Hf O O O O O O Hf O O O Hf O O Hf Hf O Hf O O Hf O Hf Hf O Hf O O O O O O Hf Hf O Eu O O O Rb O O Eu Eu Eu O O O Eu Rb O Eu", "tags": "110111110011111110000100100001110110001000001000001010101010001011100111111222121221212111212211212222212221112112122112121111122212212211122211111111111111111111", "positions_angstrom": [[9.104, 2.372, 11.257], [6.379, 0.401, 13.643], [5.498, 1.942, 7.581], [2.546, 5.748, 10.34], [7.69, 1.56, 11.444], [3.382, 8.217, 9.505], [2.53, 6.871, 9.176], [0.563, 1.095, 15.177], [8.62, 5.064, 6.481], [3.021, 6.167, 7.787], [2.904, 0.618, 11.801], [8.824, 3.917, 10.959], [4.875, 8.42, 10.132], [6.61, 1.73, 12.676], [4.44, 5.067, 12.185], [7.29, 6.635, 17.779], [6.979, 5.568, 11.706], [2.45, 4.68, 5.578], [6.457, 4.384, 7.81], [3.416, 8.642, 6.042], [3.221, 0.674, 7.221], [8.146, 5.787, 9.156], [1.993, 8.897, 6.838], [6.089, 3.212, 6.759], [7.262, 2.781, 13.728], [8.752, 9.887, 7.103], [2.376, 6.126, 6.273], [6.188, 8.374, 7.593], [5.011, 3.895, 5.755], [3.951, 1.66, 9.688], [2.9, 4.873, 11.664], [3.717, 1.889, 11.268], [9.232, 0.253, 5.804], [8.35, 5.48, 10.769], [4.857, 8.023, 16.626], [0.744, 7.982, 7.365], [3.233, 3.182, 7.574], [9.786, 8.64, 7.276], [1.034, 7.478, 8.894], [7.53, 5.58, 7.597], [8.826, 3.444, 6.382], [0.48, 1.343, 7.421], [0.002, 1.269, 5.862], [3.533, 9.895, 5.012], [1.931, 5.403, 12.838], [3.462, 3.5, 5.974], [7.404, 2.807, 5.911], [4.726, 8.61, 6.975], [8.807, 0.345, 8.423], [3.287, 2.171, 5.068], [8.59, 6.44, 16.891], [3.953, 1.818, 8.123], [2.957, 11.074, 14.366], [2.821, 0.724, 5.615], [2.806, 3.253, 11.447], [9.991, 2.781, 5.455], [5.136, 2.082, 12.064], [9.069, 2.975, 7.924], [5.525, 6.273, 11.942], [6.768, 6.92, 7.175], [9.789, 1.638, 8.482], [0.836, 6.633, 6.435], [2.162, 0.98, 15.708], [7.237, 9.408, 6.929], [4.678, 8.729, 18.128], [10.086, 1.803, 10.066], [9.405, 6.39, 11.586], [3.229, 7.18, 5.361], [1.272, 0.677, 5.101], [3.581, 7.042, 16.521], [9.972, 2.049, 12.608], [6.083, 8.761, 9.123], [1.735, 1.169, 18.532], [9.623, 4.271, 18.127], [9.448, 2.926, 20.352], [10.618, 6.445, 23.936], [2.561, 6.451, 23.976], [8.129, 4.703, 22.168], [2.931, 2.784, 18.416], [1.413, 1.196, 23.556], [1.55, 6.204, 19.902], [10.655, 4.695, 21.979], [2.562, 9.944, 23.976], [4.95, 9.47, 11.292], [5.362, 6.457, 23.918], [10.838, 1.21, 19.926], [3.993, 9.95, 22.441], [10.624, 4.724, 19.877], [2.89, 6.296, 18.33], [4.262, 1.175, 18.321], [5.364, 2.956, 23.919], [4.085, 4.544, 18.3], [10.655, 8.197, 21.98], [5.404, 8.202, 21.959], [2.136, 10.116, 16.645], [6.948, 11.431, 18.228], [9.246, 6.453, 22.464], [4.231, 9.931, 20.31], [9.245, 2.953, 22.463], [1.413, 8.198, 23.558], [8.131, 8.205, 22.168], [6.654, 1.205, 23.551], [5.363, 9.954, 23.915], [2.845, 9.994, 18.645], [1.414, 4.696, 23.558], [2.875, 1.197, 22.158], [5.403, 4.7, 21.963], [4.218, 2.885, 20.288], [7.283, 7.942, 18.779], [4.526, 6.513, 20.091], [6.655, 4.704, 23.551], [6.87, 5.346, 18.663], [6.791, 9.979, 20.153], [7.803, 6.455, 23.98], [2.67, 2.364, 16.407], [2.877, 4.7, 22.161], [10.618, 9.953, 23.935], [8.356, 9.858, 18.643], [6.693, 2.961, 19.701], [2.564, 2.946, 23.976], [8.343, 9.906, 16.493], [6.655, 8.204, 23.548], [7.905, 2.6, 16.453], [10.947, 7.107, 15.585], [5.602, 8.409, 19.922], [10.324, 5.534, 16.532], [9.989, 4.686, 14.818], [3.994, 2.949, 22.444], [7.805, 2.956, 23.986], [8.127, 1.206, 22.169], [5.42, 4.572, 19.816], [7.802, 9.956, 23.982], [3.993, 6.452, 22.443], [5.628, 1.184, 19.805], [2.874, 8.2, 22.156], [9.245, 9.955, 22.462], [9.481, 9.964, 20.373], [1.478, 3.207, 19.778], [1.585, 5.091, 17.471], [5.402, 1.203, 21.962], [10.622, 2.947, 23.932], [10.653, 1.193, 21.977], [0.468, 8.104, 19.872], [8.279, 2.745, 18.396], [1.484, 9.916, 20.173], [0.256, 6.716, 13.251], [5.389, 7.307, 13.176], [0.438, 8.976, 13.614], [6.113, 6.973, 16.696], [3.56, 4.661, 14.967], [9.505, 1.144, 18.418], [5.184, 6.88, 10.511], [4.587, 9.569, 13.354], [6.626, 11.104, 15.982], [10.528, 9.218, 15.984], [5.178, 9.249, 15.642], [2.085, 8.137, 18.525], [9.984, 8.649, 18.215], [9.313, 2.634, 14.688], [7.156, 5.526, 14.5], [9.569, 6.476, 20.348], [1.076, 0.435, 12.9]]}, "run_times": ["melt and quench of 2 cells with the learned potential PET-MAD, 64 runs (162 atoms): 2,958 to 5,435 s each on 4 vCPUs (AMD EPYC, Intel Xeon).", "r²SCAN relaxation in VASP, 127 runs (162 atoms): 1,085 to 6,194 s each on 16 vCPUs (AMD EPYC, Intel Xeon).", "HSE06 single point in VASP, 4 runs (162 atoms): 1,265 to 1,934 s each on 16 vCPUs (AMD EPYC, Intel Xeon)."]}